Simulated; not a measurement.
{"title": "Infrared bands before and after a step. Co-reactant's ligand exchange, on α-cristobalite SiO₂(101) with 4.9 single silanols per nm²: first HfCl₄ binds at O–H and loses Cl as HCl; and in this step NH₃ replaces the grafted group's Cl with NH₂, releasing HCl", "sort": "co-reactant's ligand exchange", "process": "Steps of this sort occur in a co-reactant's half-cycle of atomic layer deposition. These molecules and this surface are one of many combinations that were calculated for comparison, and need not be a working process.", "equation": "O–HfCl₃* + NH₃ → O–HfCl₂(NH₂)* + HCl", "notation": "A star marks what is bound to the surface. The atoms before a grafted atom count the surface's hydrogens that its ligands have taken, and it may be bonded to more.", "surface": "α-cristobalite SiO₂(101) with 4.9 single silanols per nm², carrying the product of O–H* + HfCl₄ → O–HfCl₃* + HCl. Its Hf atom is bonded to one O and one OH of the face's own", "molecules": ["HfCl₄, hafnium tetrachloride", "NH₃, ammonia", "HCl, hydrogen chloride"], "series": [{"series": "on several surfaces: first HfCl₄ binds at X–H and loses Cl as HCl; and in this step NH₃ replaces the grafted group's Cl with NH₂, releasing HCl", "what_changes": "the surface", "here": "α-cristobalite SiO₂(101) with 4.9 single silanols per nm²"}, {"series": "on α-cristobalite SiO₂(101) with 4.9 single silanols per nm²: first MCl₄ binds at O–H and loses Cl as HCl; and in this step NH₃ replaces the grafted group's Cl with NH₂, releasing HCl", "what_changes": "the central atom M", "here": "Hf"}, {"series": "on α-cristobalite SiO₂(101) with 4.9 single silanols per nm²: first HfL₄ binds at O–H and loses L as HL; and in this step NH₃ replaces the grafted group's L with NH₂, releasing HL", "what_changes": "the ligand L", "here": "Cl"}, {"series": "on α-cristobalite SiO₂(101) with 4.9 single silanols per nm²: first HfCl₄ binds at O–H and loses Cl as HCl; and in this step HY replaces the grafted group's Cl with Y, releasing HCl", "what_changes": "the molecule HY", "here": "NH₃"}], "method": {"structures": "The slab was cut from the bulk crystal, with two sheets of tetrahedra. Its lowest layers are held at the bulk's places, and their cut bonds are capped with H. Its top was annealed with the learned potential PET-MAD-S 1.6, and r²SCAN+rVV10 then chose among several forms. The cell has r²SCAN+rVV10's own lattice constants. A learned potential (or in a few steps a rule) proposed the step's product, and r²SCAN+rVV10 in our DFT code relaxed it and the surface before the step. Lower forms may exist. The periodic cell is 12.86 by 12.86 Å at 99°, with about 10 Å of vacuum along z. For this record each method relaxed all but the 40 held atoms again, in that same cell, by our quasi-Newton optimiser on VASP's forces, to 0.015 eV/Å unless a doubt says otherwise.", "dft": "Plane-wave PAW DFT in VASP 6.6.1, with a cutoff of 520 eV, the Γ point alone, Gaussian smearing of 0.01 eV, a dipole correction, and no spin unless a note says so. A value is r²SCAN+rVV10's unless it names another method.", "vibrations": "Each method's force constants are from central differences of its forces, at ±0.03 Å, or ±0.015 Å for an H on C, N, O, F or another H. Only the atoms whose positions are listed move: the added and the reacting groups, some other groups whose bond to H the step stretches, shortens or turns, and some of the atoms that hold them. The others are held in place, and atoms that a translation of the slab relates share their constants.", "bands": "A band gathers nearby modes with one assignment, and gives their summed intensity and their mean wavenumber, weighted by the intensities of r²SCAN+rVV10's modes. Another method's modes, and those with every moving H replaced by D, are matched by overlap, and left out where that is poor. Modes under 300 cm⁻¹ aren't given, nor the slab's own, nor most that are dark because like groups move out of phase. A band's coupling is the kinetic energy that the held neighbours would have as free masses, as a share of its own. It's stated from 4%, where the band is less sure, and the band is left out from 8%, or from 30% for a ligand's own motion. Some that are given still lie among the slab's own phonons, and would mix with them.", "assignments": "Our code makes the assignments, by each bond's share of the potential energy and the bends' kinetic energies. Shares are rough for bends, and for bonds in a ring or a bridge, so a name with a share under half is unsure too. “On” lists a group's bonded neighbours, and a dash says nothing of a bond's order. Symmetric and antisymmetric compare a bridge's bonds to like atoms, and otherwise the like bonds of the atom that is named first. A skeletal bend changes the directions of the named atom's bonds to heavy atoms. Its share is scaled down above 1100 cm⁻¹, where such motion is mostly recoil. A group is called hydrogen-bonded if its H points towards a C, N, O or F within 2.2 Å, and weakly so within 2.6 Å. Those limits are 2.3 and 2.9 Å for a heavier chalcogen or halogen, and 1.8 and 2.05 Å for a hydride. A force constant is the Cartesian one between the bond's two atoms, along the bond, and not a valence one.", "intensities": "An intensity is the usual double-harmonic one, per mole of cells, for only the named directions of the field. The normal one is from the slope of the whole cell's dipole, so it includes the slab's screening, and is that for a field in the vacuum. That slope is found from the forces in fields of ±0.1 V/Å in PBEsol, and otherwise from the displacements. The in-plane one sums both directions, from PBEsol's Born charges by perturbation theory, with no dipole correction. These are rough on so few k-points, and what their sum misses zero by is taken off the slab's own heavy atoms. ", "anharmonicity": "“With anharmonicity” is an estimate for stretches of H, which takes each bond as a Morse oscillator whose exponent is from DFT's forces at ±0.06 Å, with one exponent for all of a carbon's H. It's rough for hydrogen-bonded groups."}, "known_errors": ["Against 27 measured bands of groups on oxides and nitrides, mostly as powders or films, r²SCAN+rVV10's wavenumbers (with anharmonicity for stretches of H, and otherwise harmonic) are a median 1.5% off, or 27 cm⁻¹, with 11 too high. 25 are within 6%, and the worst is 9% off. Of 24 differences of 20 cm⁻¹ or more between like bands, 19 have the right sign, and their median error is 60%. 2 more measured bands couldn't be matched with a calculated one. 1 hadn't finished, and couldn't turn the verdict. That missed our marks, which were a median of 2.5%, nine in ten within 6%, four signs in five, and differences to 50%.", "Intensities weren't checked on surfaces. In 21 measured bands of 8 small gases, r²SCAN+rVV10's are a median 18% off, and lie between 0.7 and 1.6 times the measured ones, which are themselves unsure by 10 to 20%.", "On 10 structures, letting one more shell of atoms move moved the bands above 1200 cm⁻¹ by a median of under 0.1% (at most 0.9%), and moved or split the lower ones by a median 0.7% (at most 7.4%). The former's intensities of over 10 km/mol changed by a median of under 1% (at most 87%).", "On 10 structures, a cutoff of 800 eV with finer grids (or on a metal a finer k-mesh and semicore shells) moved the bands above 1200 cm⁻¹ by a median 0.4% (at most 0.9%), and moved or split the lower ones by a median 0.2% (at most 2.1%). The former's intensities of over 10 km/mol changed by a median 3% (at most 25%).", "Wavenumbers are unscaled, and are for this one structure at rest, with its periodic images moving in phase. Overtones, Fermi resonances, line widths, temperature, other conformers and sites, and coupling to groups that are held are all left out."], "before_the_step": {"moving_atoms": "HfSi₄H₃O₄Cl₃", "modes_given": "12 of 45", "bands": [{"assignment": "O–H stretch of weakly hydrogen-bonded OH on Si", "at": "O106", "modes": 1, "harmonic_per_cm": {"r²SCAN+rVV10": 3783, "rev-vdW-DF2": 3642, "PBEsol": 3611}, "with_anharmonicity_per_cm": 3591, "harmonic_with_D_per_cm": 2756, "bond_Å": {"r²SCAN+rVV10": 0.963, "rev-vdW-DF2": 0.974, "PBEsol": 0.977}, "force_constant_eV_per_Å2": 49.5, "hydrogen_bond": "2.48 Å from H to O"}, {"assignment": "O–H stretch of hydrogen-bonded OH on Si", "at": "O105", "modes": 1, "harmonic_per_cm": {"r²SCAN+rVV10": 3634, "rev-vdW-DF2": 3487, "PBEsol": 3441}, "with_anharmonicity_per_cm": 3417, "harmonic_with_D_per_cm": 2647, "bond_Å": {"r²SCAN+rVV10": 0.969, "rev-vdW-DF2": 0.981, "PBEsol": 0.985}, "force_constant_eV_per_Å2": 45.3, "hydrogen_bond": "2.26 Å from H to Cl"}, {"assignment": "O–H stretch of hydrogen-bonded OH on Hf and Si", "at": "O104", "modes": 1, "harmonic_per_cm": {"r²SCAN+rVV10": 3537, "rev-vdW-DF2": 3392, "PBEsol": 3267}, "with_anharmonicity_per_cm": 3326, "harmonic_with_D_per_cm": 2576, "normal_intensity_km_per_mol": {"r²SCAN+rVV10": 0.4, "rev-vdW-DF2": 1.0, "PBEsol": 4.1}, "bond_Å": {"r²SCAN+rVV10": 0.978, "rev-vdW-DF2": 0.99, "PBEsol": 0.998}, "force_constant_eV_per_Å2": 42.9, "hydrogen_bond": "2.15 Å from H to O"}, {"assignment": "bend of OH on Hf and Si", "at": "O104", "modes": 1, "harmonic_per_cm": {"r²SCAN+rVV10": 1131, "rev-vdW-DF2": 1118, "PBEsol": 1143}, "harmonic_with_D_per_cm": 870, "normal_intensity_km_per_mol": {"r²SCAN+rVV10": 110, "rev-vdW-DF2": 88, "PBEsol": 82}, "in_plane_intensity_km_per_mol": {"PBEsol": 89}}, {"assignment": "Si–O stretch of O on Hf and Si", "at": "O98", "share_percent": 53, "mixed_with": "Hf–O stretch of O on Hf and Si (26%)", "modes": 1, "harmonic_per_cm": {"r²SCAN+rVV10": 1030, "rev-vdW-DF2": 998, "PBEsol": 1009}, "harmonic_with_D_per_cm": 1032, "normal_intensity_km_per_mol": {"r²SCAN+rVV10": 360, "rev-vdW-DF2": 350, "PBEsol": 350}, "bond_Å": {"r²SCAN+rVV10": 1.62, "rev-vdW-DF2": 1.631, "PBEsol": 1.629}, "force_constant_eV_per_Å2": 23.5}, {"assignment": "Si–O stretch of OH on Si", "at": "O105 O106", "share_percent": 70, "mixed_with": "motion of the slab's own bonds (20%)", "modes": 2, "harmonic_per_cm": {"r²SCAN+rVV10": 983, "rev-vdW-DF2": 957, "PBEsol": 969}, "range_per_cm": [967, 988], "by_field_per_cm": {"normal": 973, "in_plane": 983}, "harmonic_with_D_per_cm": 958, "normal_intensity_km_per_mol": {"r²SCAN+rVV10": 15, "rev-vdW-DF2": 2.4, "PBEsol": 3.9}, "in_plane_intensity_km_per_mol": {"PBEsol": 160}, "bond_Å": {"r²SCAN+rVV10": 1.615, "rev-vdW-DF2": 1.629, "PBEsol": 1.623}, "force_constant_eV_per_Å2": 28.7}, {"assignment": "bend of OH on Si", "at": "O105", "share_percent": 58, "mixed_with": "Si–O stretch of OH on Si (27%)", "modes": 1, "harmonic_per_cm": {"r²SCAN+rVV10": 911, "rev-vdW-DF2": 895, "PBEsol": 908}, "normal_intensity_km_per_mol": {"r²SCAN+rVV10": 59, "rev-vdW-DF2": 63, "PBEsol": 57}, "in_plane_intensity_km_per_mol": {"PBEsol": 200}}, {"assignment": "bend of OH on Si", "at": "O106", "share_percent": 70, "mixed_with": "Si–O stretch of OH on Si (16%)", "modes": 1, "harmonic_per_cm": {"r²SCAN+rVV10": 874, "rev-vdW-DF2": 858, "PBEsol": 870}}, {"assignment": "Si–O stretch of OH on Hf and Si", "at": "O104", "coupling_percent": 4, "modes": 1, "harmonic_per_cm": {"r²SCAN+rVV10": 830, "rev-vdW-DF2": 800, "PBEsol": 809}, "harmonic_with_D_per_cm": 808, "normal_intensity_km_per_mol": {"r²SCAN+rVV10": 40, "rev-vdW-DF2": 40, "PBEsol": 40}, "in_plane_intensity_km_per_mol": {"PBEsol": 280}, "bond_Å": {"r²SCAN+rVV10": 1.675, "rev-vdW-DF2": 1.688, "PBEsol": 1.685}, "force_constant_eV_per_Å2": 18.7}, {"assignment": "torsion of OH on Si", "at": "O105", "modes": 1, "harmonic_per_cm": {"r²SCAN+rVV10": 509, "rev-vdW-DF2": 501, "PBEsol": 529}, "harmonic_with_D_per_cm": 369}, {"assignment": "antisymmetric Hf–Cl stretch of Cl on Hf", "at": "Cl114 Cl115", "coupling_percent": 13, "modes": 1, "harmonic_per_cm": {"r²SCAN+rVV10": 356, "rev-vdW-DF2": 348, "PBEsol": 348}, "harmonic_with_D_per_cm": 353, "bond_Å": {"r²SCAN+rVV10": 2.367, "rev-vdW-DF2": 2.373, "PBEsol": 2.369}, "force_constant_eV_per_Å2": 12.0}], "strongest_left_out_for_their_coupling": ["torsion of OH on Si", "Hf–Cl stretch of Cl on Hf", "bend of OH on Hf and Si", "skeletal bend at Hf on three Cl and two O"], "agreement": "rev-vdW-DF2's wavenumbers lie a mean 2.7% below r²SCAN+rVV10's, and it agrees on the order of 15 of 15 pairs of bands 20 to 200 cm⁻¹ apart. PBEsol's wavenumbers lie a mean 2.0% below r²SCAN+rVV10's, and it agrees on the order of 15 of 15 pairs of bands 20 to 200 cm⁻¹ apart."}, "after_the_step": {"moving_atoms": "HfSi₄NH₅O₄Cl₂", "modes_given": "19 of 51", "bands": [{"assignment": "O–H stretch of OH on Si", "at": "O106", "modes": 1, "harmonic_per_cm": {"r²SCAN+rVV10": 3823, "rev-vdW-DF2": 3680, "PBEsol": 3636}, "with_anharmonicity_per_cm": 3638, "harmonic_with_D_per_cm": 2784, "bond_Å": {"r²SCAN+rVV10": 0.961, "rev-vdW-DF2": 0.973, "PBEsol": 0.976}, "force_constant_eV_per_Å2": 50.1}, {"assignment": "O–H stretch of OH on Hf and Si", "at": "O104", "modes": 1, "harmonic_per_cm": {"r²SCAN+rVV10": 3663, "rev-vdW-DF2": 3541, "PBEsol": 3515}, "with_anharmonicity_per_cm": 3469, "harmonic_with_D_per_cm": 2666, "bond_Å": {"r²SCAN+rVV10": 0.971, "rev-vdW-DF2": 0.982, "PBEsol": 0.984}, "force_constant_eV_per_Å2": 45.6}, {"assignment": "antisymmetric N–H stretch of NH₂ on Hf", "at": "N116", "modes": 1, "harmonic_per_cm": {"r²SCAN+rVV10": 3565, "rev-vdW-DF2": 3460, "PBEsol": 3479}, "with_anharmonicity_per_cm": 3408, "harmonic_with_D_per_cm": 2625, "normal_intensity_km_per_mol": {"r²SCAN+rVV10": 7.9, "rev-vdW-DF2": 7.9, "PBEsol": 10}, "in_plane_intensity_km_per_mol": {"PBEsol": 7.6}, "bond_Å": {"r²SCAN+rVV10": 1.015, "rev-vdW-DF2": 1.024, "PBEsol": 1.025}, "force_constant_eV_per_Å2": 41.2}, {"assignment": "symmetric N–H stretch of NH₂ on Hf", "at": "N116", "modes": 1, "harmonic_per_cm": {"r²SCAN+rVV10": 3477, "rev-vdW-DF2": 3375, "PBEsol": 3390}, "with_anharmonicity_per_cm": 3320, "harmonic_with_D_per_cm": 2514, "normal_intensity_km_per_mol": {"r²SCAN+rVV10": 1.6, "rev-vdW-DF2": 1.5, "PBEsol": 1.8}, "in_plane_intensity_km_per_mol": {"PBEsol": 42}, "bond_Å": {"r²SCAN+rVV10": 1.015, "rev-vdW-DF2": 1.024, "PBEsol": 1.025}, "force_constant_eV_per_Å2": 41.2}, {"assignment": "O–H stretch of hydrogen-bonded OH on Si", "at": "O105", "modes": 1, "harmonic_per_cm": {"r²SCAN+rVV10": 3100, "rev-vdW-DF2": 2942, "PBEsol": 2720}, "with_anharmonicity_per_cm": 2789, "harmonic_with_D_per_cm": 2266, "bond_Å": {"r²SCAN+rVV10": 0.995, "rev-vdW-DF2": 1.01, "PBEsol": 1.026}, "force_constant_eV_per_Å2": 34.1, "hydrogen_bond": "1.81 Å from H to N"}, {"assignment": "scissor of NH₂ on Hf", "at": "N116", "modes": 1, "harmonic_per_cm": {"r²SCAN+rVV10": 1537, "rev-vdW-DF2": 1493, "PBEsol": 1467}, "harmonic_with_D_per_cm": 1141}, {"assignment": "bend of OH on Si", "at": "O105", "modes": 1, "harmonic_per_cm": {"r²SCAN+rVV10": 1149, "rev-vdW-DF2": 1141, "PBEsol": 1192}, "harmonic_with_D_per_cm": 845}, {"assignment": "bend of OH on Hf and Si", "at": "O104", "share_percent": 43, "mixed_with": "Si–O stretch of O on Hf and Si (28%)", "modes": 2, "harmonic_per_cm": {"r²SCAN+rVV10": 1045, "rev-vdW-DF2": 1014, "PBEsol": 1008}, "range_per_cm": [1032, 1058], "by_field_per_cm": {"normal": 1054, "in_plane": 1035}}, {"assignment": "Si–O stretch of OH on Si", "at": "O105 O106", "modes": 2, "harmonic_per_cm": {"r²SCAN+rVV10": 974, "rev-vdW-DF2": 944, "PBEsol": 962}, "range_per_cm": [971, 980], "harmonic_with_D_per_cm": 965, "bond_Å": {"r²SCAN+rVV10": 1.612, "rev-vdW-DF2": 1.625, "PBEsol": 1.619}, "force_constant_eV_per_Å2": 29.0}, {"assignment": "torsion of OH on Si", "at": "O105", "modes": 1, "harmonic_per_cm": {"r²SCAN+rVV10": 889, "rev-vdW-DF2": 873, "PBEsol": 954}, "harmonic_with_D_per_cm": 645, "normal_intensity_km_per_mol": {"r²SCAN+rVV10": 0.2, "rev-vdW-DF2": 0.2, "PBEsol": 2.0}}, {"assignment": "bend of OH on Si", "at": "O106", "share_percent": 71, "modes": 1, "harmonic_per_cm": {"r²SCAN+rVV10": 868, "rev-vdW-DF2": 851, "PBEsol": 865}}, {"assignment": "Si–O stretch of OH on Hf and Si", "at": "O104", "modes": 1, "harmonic_per_cm": {"r²SCAN+rVV10": 836, "rev-vdW-DF2": 806, "PBEsol": 815}, "harmonic_with_D_per_cm": 852, "bond_Å": {"r²SCAN+rVV10": 1.672, "rev-vdW-DF2": 1.684, "PBEsol": 1.68}, "force_constant_eV_per_Å2": 19.2}, {"assignment": "rock of NH₂ on Hf", "at": "N116", "share_percent": 72, "modes": 1, "harmonic_per_cm": {"r²SCAN+rVV10": 608, "rev-vdW-DF2": 590, "PBEsol": 596}, "harmonic_with_D_per_cm": 455, "normal_intensity_km_per_mol": {"r²SCAN+rVV10": 0.7, "rev-vdW-DF2": 0.2, "PBEsol": 0.1}}, {"assignment": "Hf–N stretch of NH₂ on Hf", "at": "N116", "share_percent": 43, "mixed_with": "motion of the slab's own bonds (17%)", "coupling_percent": 12, "modes": 1, "harmonic_per_cm": {"r²SCAN+rVV10": 591, "rev-vdW-DF2": 576, "PBEsol": 581}, "bond_Å": {"r²SCAN+rVV10": 2.054, "rev-vdW-DF2": 2.066, "PBEsol": 2.063}, "force_constant_eV_per_Å2": 16.0}, {"assignment": "wag of NH₂ on Hf", "at": "N116", "share_percent": 66, "mixed_with": "Hf–N stretch of NH₂ on Hf (17%)", "coupling_percent": 4, "modes": 1, "harmonic_per_cm": {"r²SCAN+rVV10": 528, "rev-vdW-DF2": 520, "PBEsol": 532}, "harmonic_with_D_per_cm": 412}, {"assignment": "torsion of NH₂ on Hf", "at": "N116", "share_percent": 72, "mixed_with": "motion of the slab's own bonds (15%)", "coupling_percent": 26, "modes": 1, "harmonic_per_cm": {"r²SCAN+rVV10": 437, "rev-vdW-DF2": 416, "PBEsol": 417}, "normal_intensity_km_per_mol": {"r²SCAN+rVV10": 0.9, "rev-vdW-DF2": 0.6, "PBEsol": 5.3}}, {"assignment": "Hf–Cl stretch of Cl on Hf", "at": "Cl113", "coupling_percent": 14, "modes": 1, "harmonic_per_cm": {"r²SCAN+rVV10": 371, "rev-vdW-DF2": 361, "PBEsol": 370}, "harmonic_with_D_per_cm": 370, "bond_Å": {"r²SCAN+rVV10": 2.332, "rev-vdW-DF2": 2.337, "PBEsol": 2.324}, "force_constant_eV_per_Å2": 13.6}], "strongest_left_out_for_their_coupling": ["Hf–Cl stretch of Cl on Hf", "bend of OH on Hf and Si", "Hf–O stretch of O on Hf and Si", "Hf–O stretch of OH on Hf and Si"], "agreement": "rev-vdW-DF2's wavenumbers lie a mean 2.9% below r²SCAN+rVV10's, and it agrees on the order of 22 of 22 pairs of bands 20 to 200 cm⁻¹ apart. PBEsol's wavenumbers lie a mean 2.1% below r²SCAN+rVV10's, and it agrees on the order of 22 of 22 pairs of bands 20 to 200 cm⁻¹ apart."}, "difference_spectrum": {"about": "r²SCAN+rVV10's harmonic spectrum of the moving groups alone, after the step less before, for a field along the normal, with Gaussian lines 20 cm⁻¹ wide at half height. These are its largest peaks above 1090 cm⁻¹ that come from the bands given, each as the km/mol of one line of the same height. A band that only shifts makes a loss beside a gain, though one of the two can be too low or too weak to be listed. Gases aren't included. Nor are any groups that were held, whose intensities can change by as much or more, as an adsorbate screens or turns them.", "peaks": [{"per_cm": 3823, "mostly": "O–H stretch of OH on Si"}, {"per_cm": 3783, "mostly": "O–H stretch of weakly hydrogen-bonded OH on Si"}, {"per_cm": 3664, "mostly": "O–H stretch of OH on Hf and Si"}, {"per_cm": 3634, "mostly": "O–H stretch of hydrogen-bonded OH on Si"}, {"per_cm": 3565, "gain": 7.9, "mostly": "antisymmetric N–H stretch of NH₂ on Hf"}, {"per_cm": 3477, "gain": 1.6, "mostly": "symmetric N–H stretch of NH₂ on Hf"}, {"per_cm": 3100, "mostly": "O–H stretch of hydrogen-bonded OH on Si"}, {"per_cm": 1537, "mostly": "scissor of NH₂ on Hf"}, {"per_cm": 1154, "mostly": "bend of OH on Si"}, {"per_cm": 1131, "mostly": "bend of OH on Hf and Si"}], "held_groups": "By PBEsol's forces in fields of ±0.1 V/Å, and with each bond as a local mode, the held bonds' stretches' summed normal intensity goes from 161 to 105 km/mol for 4 O–H."}, "run_times": ["r²SCAN+rVV10 relaxation in VASP, after a rough warm-up in PBEsol, 2 runs (115 to 117 atoms): 1,047 to 1,119 s each on 32 vCPUs (AMD EPYC).", "r²SCAN+rVV10 force constants and dipole derivatives by finite differences in VASP, after a rough warm-up in PBEsol, 15 runs (115 to 117 atoms): 1,103 to 10,712 s each on 32 vCPUs (AMD EPYC, Intel Xeon).", "rev-vdW-DF2 relaxation in VASP, after a rough warm-up in PBEsol, 2 runs (115 to 117 atoms): 1,826 to 2,046 s each on 16 vCPUs (AMD EPYC, Intel Xeon).", "rev-vdW-DF2 force constants and dipole derivatives by finite differences in VASP, after a rough warm-up in PBEsol, 13 runs (115 to 117 atoms): 1,188 to 8,676 s each on 16 vCPUs (AMD EPYC).", "PBEsol relaxation in VASP, after a rough warm-up in PBEsol, 2 runs (115 to 117 atoms): 1,551 to 1,729 s each on 16 vCPUs (AMD EPYC).", "PBEsol force constants and dipole derivatives by finite differences in VASP, after a rough warm-up in PBEsol, 13 runs (115 to 117 atoms): 564 to 4,638 s each on 16 vCPUs (AMD EPYC, Intel Xeon).", "PBEsol Born charges by perturbation theory in VASP, after a rough warm-up in PBEsol, 2 runs (115 to 117 atoms): 4,969 to 13,859 s each on 16 vCPUs (AMD EPYC).", "PBEsol forces in two fields along the normal in VASP, after a rough warm-up in PBEsol, 2 runs (115 to 117 atoms): 295 to 448 s each on 16 vCPUs (AMD EPYC)."]}